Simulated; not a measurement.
{"formula": "NaEuGa4", "space_group": "P-6m2", "property": "plasma frequency and Fermi velocity", "method": {"name": "r²SCAN", "program": "The DFT code and BoltzTraP2 26.3.1", "known_error": "In our tests on 28 metals, its plasma frequencies missed the measured ones by 13% in the median and were mostly too high, most of all in the magnets Fe and FeSn, at 1.7 and 2.6 times the measured."}, "notes": ["BoltzTraP2 interpolated the bands from 2484 irreducible k-points. The sums over the Fermi surface are at 300 K, without spin–orbit coupling, averaged over magnetic domains. The plasma frequency is Drude's, unscreened. All electrons are taken to have one mean free path λ, which isn't calculated. Correlations that make electrons heavier are left out.", "These are the figures of the magnetic order that is given, and can change much with that order.", "The remaining notes are on the crystal's structure and ground state.", "r²SCAN puts Eu's filled 4f levels too high, which narrows the gap of a compound of divalent Eu or closes it, and its volume can be 5% too small. It also binds trivalent Eu too weakly, by about 0.6 eV for each Eu atom beyond its usual error, in our test against measurement.", "r²SCAN can choose the wrong magnetic order in a metal."], "caution": "The crystal's structure or ground state is in some doubt; see the notes after the results.", "values": {"plasma_frequency_eV": 2.82, "rms_fermi_velocity_1e5_m_per_s": 3.48, "resistivity_times_mean_free_path_1e-16_ohm_m2": 24.2, "lowest_plasma_frequency_eV": 2.68, "highest_plasma_frequency_eV": 3.06, "resistivity_times_mean_free_path_along_best_axis_1e-16_ohm_m2": 20.5, "resistivity_times_mean_free_path_along_worst_axis_1e-16_ohm_m2": 26.6}, "structure": {"cell": {"a": 4.451, "c": 7.26}, "sites": [["Na", "1a", 0, 0, 0], ["Eu", "1b", 0, 0, 0.5], ["Ga", "2h", "1/3", "2/3", 0.1998], ["Ga", "2i", "2/3", "1/3", 0.2725]], "relaxed_in": "r²SCAN", "starting_structure": "a calculated one from the Alexandria database"}, "ground_state": {"method": "r²SCAN", "program": "dft", "energy_above_hull_meV_per_atom": 12, "magnetic_order": "antiferromagnetic"}, "notes_on_the_results": {"notes": ["The plasma frequency is 2.68 eV in the ab plane and 3.06 along c, with a root mean square of 2.82. On their own k-mesh, these sums have 0.52 states per eV and atom at the Fermi level.", "The resistivity times λ is 26.6 × 10⁻¹⁶ Ω m² in the ab plane and 20.5 along c, with a harmonic mean of 24.2.", "The remaining notes are on the crystal's structure and ground state.", "The crystal lies 12 meV per atom above another structure of this formula, one built by analogy with a form of NaCaGa₄, in space group Imm2."]}, "run_times": {"this_property": ["r²SCAN single point with band energies, 11 runs (12 atoms, 504 k-points, spin-polarised): from 18 s (bands at 63 k-points) to 69 s (bands at 828 k-points) on 16 vCPUs (AMD EPYC), summing to 9.2 min.", "BoltzTraP2, band interpolation and Boltzmann transport, 5 runs (12 atoms, 20 bands): from 8 s (63 irreducible k-points) to 49 s (2,484 irreducible k-points) on 4 vCPUs (AMD EPYC), summing to 91 s.", "Together these used 2.5 vCPU-hours."]}}